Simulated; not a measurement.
{"material": "amorphous SiO₂/largely crystalline HfO₂ with an oxide layer of 50% Na and 50% Tc, at 10.9×10¹⁴ cations/cm²", "family": "thinner and thicker dipole layers between amorphous silica and largely crystalline hafnia", "design": {"dopant": "Na", "codopant": "Tc", "share": 50, "cations": 12}, "added_cations_1e14_per_cm2": {"Na": 5.44, "Tc": 5.44}, "method": "Learned potentials made this structure. NEP89 quenched the two films, and PET-MAD relaxed them, and then, with every mass set to 25 u, melted the middle of the stack at 5000 K, held it at 3200 K for 4.5 ps, cooled it to 1400 K in 9 ps and then to 100 K, and relaxed it. r²SCAN at 500 eV (PAW, Γ point, dipole correction) then relaxed it for up to 12 steps, towards 0.12 eV/Å. Atoms tagged 0 stayed where the potentials put them, and those tagged 2 moved as one body. The undoped stacks' and crystalline oxides' values were calculated beforehand in the DFT code, with the same PAW files. A threshold shift is the vacuum step of a blank, which is the same stack with a layer of HfO₂, less this stack's. In trials with Tc alone, at eight cations a cell, no chain of bonds joined the silica to the hafnia in 8 of 11 cells. The shift of such a cell is that of two separate faces with the oxide between them, and not of a bonded gate stack. The blank's layer has as many cations as this one. What HSE06 adds to the blank is taken from a blank with eight. No cell was tested for whether bonds still join the silica to the hafnia.", "check_against_measurements": "At this dose the method failed its check. With La, Al and Y, mean shifts from the blank were 0.37 V off, where predicting no shift gives 0.29, though the three came out in the measured order. From the stack with no layer, which wasn't the check's zero, they were 0.20 V off. The measured values were interpolated or scaled from other doses, and the other elements and quantities are unchecked at this one. No measured shift was compared for Na. No measured shift was compared for Tc.", "limits": "There is no silicon channel, gate metal or fixed charge, and the layer was put at the interface by hand. The potentials have no explicit long-range electrostatics. PET-MAD's energies favour large dipoles more than r²SCAN's do, so it probably exaggerates differences between layers. The slab's free faces can set its gap. The melt's height is fixed by an assumed volume for each oxide, which the added thickness mostly repeats.", "note": "This is one small glass. Its step scatters from glass to glass by 0.6 to 1.2 V, depending on the layer, so only the mean of many is a prediction. A state's shares are as the DFT code divides it among the atoms, and another division would give other shares.", "zero_of_the_shifts": "The blank only adds HfO₂ to HfO₂, which should shift nothing, yet its vacuum step lies 0.41 ± 0.05 V from that of the stack with no layer, for an unknown cause. So the zero of these shifts is unsure by about that much, and those from the blank were mostly more negative than the measured ones.", "r2SCAN": {"vacuum_step_hafnia_less_silica_eV": 0.704, "slab_gap_eV": 0.689, "highest_filled_state_shares": {"O": 0.95, "Si": 0.0, "Hf": 0.04, "Tc": 0.0, "Na": 0.0}, "lowest_empty_state_shares": {"O": 0.47, "Si": 0.02, "Hf": 0.0, "Tc": 0.51, "Na": 0.0}, "threshold_shift_V": -1.752, "largest_force_left_eV_per_angstrom": 0.091, "dopants": {"Na": {"effective_coordination_number": 4.29, "oxygen_bond_angstrom": 2.337, "share_of_its_oxygens_on_Si": 0.22, "share_of_its_oxygens_on_Hf": 0.3}, "Tc": {"effective_coordination_number": 4.01, "oxygen_bond_angstrom": 1.734, "share_of_its_oxygens_on_Si": 0.12, "share_of_its_oxygens_on_Hf": 0.32}}, "Si_O_Si_bridges": 43, "oxygens_on_one_Si": 9, "O_O_bonds": 0}, "structure_from_the_learned_potentials": {"cell_angstrom": [10.5, 10.5, 32.0], "elements": "O O Si O O Si O O O O Si Si O Si O O Si Si Si O Si O O O Si Si O O O O Si Si O O O O Si O O O O O Si O Si Si O Si O O O O Si O O O O O O O O Si O Si Si Si O O Si O O O O O Hf O O O O O O Hf Hf Hf Hf O Hf Hf O O O O O O O Hf O Hf O O O O O O Hf O Hf Hf O O Hf O Hf O O O O O Hf Hf Hf O O Hf O O O Hf O O O Hf Hf O O Hf O O O O Hf Hf O O Tc O O O O O O O O O Tc O O O Tc O O O Na Tc Na O Tc O Na O O O Na Na Tc O O O O Na", "tags": "100111001101111001110010100101000110100000010100001100010110011111110101211221212111122111112222212112211222112221221111111122221112212212112222111111111111111111111111111111111111", "positions_angstrom": [[1.681, 5.714, 11.627], [4.109, 6.675, 7.366], [1.584, 4.051, 7.889], [9.39, 9.482, 11.923], [6.867, 5.484, 11.299], [1.56, 4.19, 11.077], [2.352, 7.379, 5.613], [8.678, 5.124, 7.506], [3.851, 1.646, 10.111], [8.739, 3.551, 9.581], [1.629, 8.667, 6.334], [7.525, 4.806, 12.66], [0.314, 7.58, 12.883], [1.789, 9.044, 9.415], [7.17, 0.448, 12.155], [1.655, 8.47, 7.96], [7.398, 9.168, 8.422], [6.49, 2.375, 17.598], [8.381, 0.005, 11.195], [7.682, 1.316, 17.159], [3.836, 0.393, 6.191], [2.869, 3.189, 7.421], [5.081, 9.537, 11.733], [0.127, 3.354, 7.725], [4.206, 8.336, 11.181], [7.943, 5.652, 6.142], [7.91, 9.407, 5.322], [1.087, 8.072, 10.438], [6.96, 10.434, 7.502], [3.481, 9.228, 9.809], [5.672, 6.67, 7.786], [6.789, 10.482, 5.881], [5.194, 10.15, 5.641], [1.705, 0.182, 9.313], [8.719, 2.425, 14.822], [5.534, 3.272, 6.548], [1.509, 7.296, 11.843], [0.074, 8.82, 5.846], [6.182, 8.06, 8.482], [6.534, 6.389, 6.455], [7.602, 4.289, 5.27], [2.514, 9.981, 5.939], [3.943, 3.288, 6.192], [5.157, 2.366, 16.793], [9.007, 8.393, 6.048], [5.64, 0.314, 12.694], [3.984, 0.674, 7.797], [2.973, 6.073, 6.36], [8.116, 2.613, 7.173], [3.692, 1.853, 5.437], [0.144, 3.518, 11.389], [1.815, 4.278, 9.482], [9.042, 3.619, 8.021], [3.614, 4.779, 5.538], [7.008, 1.477, 5.237], [4.762, 6.905, 10.646], [8.846, 6.849, 5.495], [2.664, 3.247, 11.822], [8.139, 3.38, 12.135], [8.65, 8.45, 7.646], [5.913, 5.393, 8.754], [3.321, 0.474, 9.236], [9.227, 1.333, 10.82], [9.184, 2.935, 11.013], [4.112, 2.724, 11.317], [5.583, 5.452, 10.377], [8.867, 5.816, 12.863], [4.8, 4.065, 10.716], [7.038, 2.917, 6.007], [7.772, 9.778, 9.852], [1.665, 5.462, 7.111], [4.905, 1.781, 12.346], [0.526, 5.963, 26.757], [0.35, 9.466, 18.085], [2.673, 4.108, 22.592], [8.166, 7.704, 24.748], [5.446, 0.709, 24.943], [1.744, 9.631, 15.633], [8.21, 2.452, 26.702], [4.213, 7.749, 21.242], [0.52, 2.463, 26.762], [5.323, 9.492, 21.449], [0.201, 5.952, 21.472], [8.035, 4.192, 19.304], [5.241, 5.928, 21.443], [0.519, 9.465, 26.763], [6.918, 4.203, 26.33], [8.023, 7.781, 22.707], [9.232, 9.437, 23.128], [2.588, 7.258, 18.056], [1.427, 7.386, 20.944], [9.191, 4.312, 21.18], [8.166, 4.201, 24.744], [8.21, 9.449, 26.708], [5.445, 4.208, 24.94], [1.668, 7.714, 26.334], [0.195, 0.711, 24.946], [2.76, 0.68, 22.694], [2.916, 7.72, 24.747], [4.055, 2.416, 23.094], [6.758, 6.063, 22.844], [8.166, 0.7, 24.75], [5.445, 7.712, 24.942], [9.297, 2.509, 23.033], [5.387, 2.337, 21.086], [0.193, 7.713, 24.947], [4.33, 2.459, 25.229], [6.916, 7.704, 26.332], [4.084, 0.64, 21.119], [9.204, 7.59, 21.008], [1.666, 0.713, 26.337], [8.215, 5.948, 26.703], [9.581, 2.458, 25.231], [7.084, 6.167, 18.621], [5.769, 2.457, 26.757], [2.961, 9.465, 26.707], [1.683, 9.544, 22.498], [6.477, 2.609, 19.236], [7.853, 4.262, 22.685], [2.611, 7.722, 22.556], [10.389, 2.575, 21.129], [1.527, 2.269, 22.45], [4.15, 9.498, 23.126], [8.075, 0.656, 22.537], [2.917, 4.211, 24.744], [2.966, 5.964, 26.698], [2.964, 2.466, 26.705], [9.583, 5.957, 25.23], [9.403, 5.989, 19.22], [9.448, 9.544, 15.633], [4.035, 5.943, 23.082], [9.579, 9.46, 25.234], [6.915, 0.704, 26.334], [6.784, 2.515, 22.569], [5.773, 5.957, 26.754], [4.333, 5.96, 25.225], [9.332, 6.017, 23.1], [0.195, 4.208, 24.946], [1.546, 5.891, 22.978], [4.965, 8.659, 18.609], [1.671, 4.211, 26.332], [4.329, 9.461, 25.232], [5.768, 9.456, 26.76], [2.916, 0.718, 24.75], [2.435, 2.085, 18.571], [8.621, 7.319, 10.717], [6.574, 4.756, 13.875], [5.482, 0.01, 14.211], [6.605, 0.558, 21.001], [3.859, 2.556, 19.385], [4.857, 6.63, 16.655], [1.263, 4.282, 20.984], [6.763, 7.694, 20.727], [9.444, 2.855, 19.19], [8.971, 7.6, 12.324], [9.873, 4.169, 16.527], [4.221, 4.155, 21.299], [1.275, 1.534, 19.772], [8.111, 7.336, 19.442], [1.891, 3.425, 17.679], [7.61, 8.088, 13.183], [4.648, 5.907, 19.341], [0.816, 5.587, 17.695], [9.104, 2.652, 16.438], [3.974, 0.706, 15.621], [0.378, 7.298, 16.306], [0.371, 9.0, 16.417], [6.727, 4.511, 20.866], [0.323, 9.381, 20.72], [10.337, 1.538, 16.8], [2.783, 0.777, 17.566], [6.756, 9.365, 22.824], [9.155, 0.554, 18.776], [7.357, 10.272, 15.311], [4.278, 7.146, 18.17], [9.436, 0.78, 21.084], [7.493, 3.722, 17.27], [8.296, 8.67, 18.453], [2.949, 7.997, 12.154], [5.622, 4.508, 15.748]]}, "structure_after_r2SCAN": {"cell_angstrom": [10.5, 10.5, 32.0], "elements": "O O Si O O Si O O O O Si Si O Si O O Si Si Si O Si O O O Si Si O O O O Si Si O O O O Si O O O O O Si O Si Si O Si O O O O Si O O O O O O O O Si O Si Si Si O O Si O O O O O Hf O O O O O O Hf Hf Hf Hf O Hf Hf O O O O O O O Hf O Hf O O O O O O Hf O Hf Hf O O Hf O Hf O O O O O Hf Hf Hf O O Hf O O O Hf O O O Hf Hf O O Hf O O O O Hf Hf O O Tc O O O O O O O O O Tc O O O Tc O O O Na Tc Na O Tc O Na O O O Na Na Tc O O O O Na", "tags": "100111001101111001110010100101000110100000010100001100010110011111110101211221212111122111112222212112211222112221221111111122221112212212112222111111111111111111111111111111111111", "positions_angstrom": [[1.699, 5.722, 11.606], [4.109, 6.675, 7.366], [1.584, 4.051, 7.889], [9.396, 9.502, 11.956], [6.912, 5.423, 11.277], [1.592, 4.197, 11.069], [2.352, 7.379, 5.613], [8.678, 5.124, 7.506], [3.868, 1.64, 10.107], [8.742, 3.546, 9.582], [1.629, 8.667, 6.334], [7.544, 4.788, 12.673], [0.318, 7.574, 12.876], [1.8, 9.039, 9.417], [7.173, 0.496, 12.052], [1.655, 8.47, 7.96], [7.398, 9.168, 8.422], [6.583, 2.051, 17.62], [8.423, 0.018, 11.175], [7.75, 0.951, 17.202], [3.836, 0.393, 6.191], [2.869, 3.189, 7.421], [5.115, 9.52, 11.702], [0.127, 3.354, 7.725], [4.232, 8.315, 11.186], [7.943, 5.652, 6.142], [7.91, 9.407, 5.322], [1.08, 8.075, 10.433], [6.96, 10.434, 7.502], [3.493, 9.211, 9.802], [5.672, 6.67, 7.786], [6.789, 10.482, 5.881], [5.194, 10.15, 5.641], [1.724, 0.176, 9.319], [8.853, 2.001, 14.943], [5.534, 3.272, 6.548], [1.509, 7.298, 11.838], [0.074, 8.82, 5.846], [6.182, 8.06, 8.482], [6.534, 6.389, 6.455], [7.602, 4.289, 5.27], [2.514, 9.981, 5.939], [3.943, 3.288, 6.192], [5.282, 2.134, 16.766], [9.007, 8.393, 6.048], [5.686, 0.295, 12.676], [3.984, 0.674, 7.797], [2.973, 6.073, 6.36], [8.116, 2.613, 7.173], [3.692, 1.853, 5.437], [0.174, 3.529, 11.361], [1.841, 4.284, 9.471], [9.042, 3.619, 8.021], [3.614, 4.779, 5.538], [7.008, 1.477, 5.237], [4.796, 6.884, 10.658], [8.846, 6.849, 5.495], [2.693, 3.254, 11.807], [8.209, 3.381, 12.165], [8.65, 8.45, 7.646], [5.913, 5.393, 8.754], [3.338, 0.463, 9.244], [9.284, 1.335, 10.799], [9.217, 2.936, 11.013], [4.139, 2.705, 11.329], [5.609, 5.428, 10.383], [8.824, 5.867, 12.907], [4.835, 4.036, 10.715], [7.038, 2.917, 6.007], [7.84, 9.782, 9.825], [1.665, 5.462, 7.111], [4.9, 1.741, 12.358], [0.516, 5.477, 26.734], [0.446, 9.058, 18.089], [2.732, 3.646, 22.558], [8.156, 7.218, 24.725], [5.435, 0.223, 24.92], [1.907, 9.056, 15.655], [8.2, 1.966, 26.679], [4.211, 7.237, 21.241], [0.51, 1.977, 26.739], [5.278, 9.03, 21.363], [0.235, 5.441, 21.461], [8.169, 3.778, 19.311], [5.282, 5.47, 21.442], [0.508, 8.979, 26.74], [6.908, 3.717, 26.307], [8.029, 7.318, 22.708], [9.22, 8.958, 23.101], [2.672, 7.057, 18.209], [1.446, 6.88, 20.916], [9.275, 3.764, 21.191], [8.156, 3.715, 24.721], [8.2, 8.963, 26.685], [5.435, 3.722, 24.917], [1.658, 7.228, 26.311], [0.185, 0.225, 24.923], [2.738, 0.171, 22.688], [2.906, 7.234, 24.724], [4.073, 1.936, 23.028], [6.731, 5.618, 22.894], [8.156, 0.214, 24.727], [5.435, 7.226, 24.919], [9.296, 1.989, 23.021], [5.337, 1.807, 21.074], [0.183, 7.227, 24.924], [4.32, 1.973, 25.206], [6.906, 7.218, 26.31], [4.039, 0.148, 21.092], [9.25, 7.139, 20.985], [1.656, 0.227, 26.314], [8.205, 5.462, 26.68], [9.571, 1.972, 25.208], [7.243, 5.818, 18.457], [5.759, 1.971, 26.734], [2.951, 8.979, 26.684], [1.661, 9.05, 22.467], [6.529, 2.271, 19.258], [7.88, 3.831, 22.662], [2.606, 7.236, 22.548], [10.435, 2.053, 21.155], [1.537, 1.787, 22.456], [4.134, 9.013, 23.087], [8.072, 0.18, 22.504], [2.907, 3.725, 24.721], [2.956, 5.478, 26.675], [2.954, 1.98, 26.682], [9.573, 5.471, 25.208], [9.485, 5.51, 19.268], [9.614, 9.173, 15.594], [4.025, 5.428, 23.054], [9.569, 8.974, 25.211], [6.905, 0.218, 26.311], [6.8, 2.127, 22.446], [5.763, 5.471, 26.731], [4.323, 5.474, 25.202], [9.324, 5.534, 23.059], [0.185, 3.722, 24.923], [1.544, 5.404, 22.977], [4.973, 8.53, 19.026], [1.661, 3.725, 26.309], [4.319, 8.975, 25.209], [5.758, 8.97, 26.737], [2.906, 0.232, 24.727], [2.44, 1.683, 18.556], [8.264, 7.451, 10.956], [6.564, 4.723, 13.863], [5.62, -0.076, 14.176], [6.583, 0.099, 20.97], [3.921, 2.005, 19.336], [4.983, 6.839, 16.777], [1.334, 3.794, 20.967], [6.795, 7.223, 20.678], [9.508, 2.375, 19.13], [8.932, 7.664, 12.476], [10.062, 3.739, 16.621], [4.308, 3.706, 21.225], [1.344, 1.044, 19.773], [8.148, 6.885, 19.47], [1.926, 3.133, 17.845], [7.724, 8.198, 13.517], [4.831, 5.634, 19.239], [0.918, 5.243, 17.86], [9.265, 2.238, 16.564], [4.166, 0.516, 15.673], [0.385, 6.847, 16.371], [0.48, 8.554, 16.434], [6.917, 4.335, 20.799], [0.391, 8.903, 20.617], [10.465, 1.09, 16.912], [2.73, 0.494, 17.398], [6.746, 8.87, 22.728], [9.105, 0.068, 18.799], [7.61, 10.206, 15.178], [4.361, 7.046, 18.339], [9.434, 0.289, 21.052], [7.631, 3.363, 17.287], [8.398, 8.271, 18.56], [2.957, 7.991, 12.132], [5.882, 4.365, 15.877]]}, "run_times": ["melt and quench of 2 cells with the learned potential PET-MAD, 64 runs (180 atoms): 3,535 to 6,091 s each on 4 vCPUs (AMD EPYC).", "r²SCAN relaxation, 128 runs (180 atoms): 208 to 1,401 s each on 16 vCPUs (AMD EPYC, Intel Xeon).", "HSE06 single point (180 atoms): 2,008 s on 16 vCPUs (AMD EPYC)."]}